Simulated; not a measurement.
{"formula": "Ba2CaMoO6", "space_group": "Fm-3m", "property": "electric field gradients and quadrupole couplings", "method": {"name": "r²SCAN", "program": "dft", "known_error": "In our tests on 74 crystals, 83 quadrupole couplings of various elements lay typically 10% from the measured ones, and within 25% four times in five, though small ones can be far off."}, "notes": ["The gradients are for atoms at rest. Vzz is the tensor's principal value of largest size. A coupling is the size of eQVzz/h, for the isotope's tabulated quadrupole moment Q (Stone, IAEA, INDC(NDS)-0833, 2021).", "The remaining notes are on the crystal's structure and ground state.", "The gap in r²SCAN is typically 20 to 30% too narrow, by our tests."], "structure": {"cell": {"a": 8.391}, "sites": [["Ba", "8c", 0.25, 0.25, 0.25], ["Ca", "4a", 0, 0, 0], ["Mo", "4b", 0.5, 0.5, 0.5], ["O", "24e", 0.2712, 0, 0]], "relaxed_in": "r²SCAN", "starting_structure": "a measured one from the Crystallography Open Database"}, "values": {"sites": {"Ba": {"Vzz_1e21_V_per_m2": 0.0}, "Ca": {"Vzz_1e21_V_per_m2": 0.0}, "Mo": {"Vzz_1e21_V_per_m2": 0.0}, "O": {"Vzz_1e21_V_per_m2": -0.54, "asymmetry": 0.0, "Vzz_axis": "along ⟨100⟩ (towards a neighbouring Mo)", "isotope": "17O", "quadrupole_coupling_size_MHz": 0.334, "highest_NQR_line_MHz": 0.1}}}, "ground_state": {"method": "r²SCAN", "program": "dft", "energy_above_hull_meV_per_atom": 0, "magnetic_order": "none"}, "notes_on_the_results": {"notes": ["By Löwdin's projections, O's p orbital along the axis of Vzz holds 1.64 electrons, and the two across it 1.65 each on average. These counts move charge from anions to cations, so they compare only between sites with like neighbours, and to about 0.03 electron. So small an imbalance says little about the gradient."]}, "run_times": {"this_property": ["r²SCAN single point with electric field gradients (10 atoms, 7×7×7 k-mesh): 3 s on 4 vCPUs (AMD EPYC).", "r²SCAN single point (10 atoms, 7×7×7 k-mesh): 3 s on 4 vCPUs (AMD EPYC).", "Together these used 24 vCPU-seconds."]}}